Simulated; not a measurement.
{"formula": "CaAg2TiS4", "space_group": "I-42m", "property": "second-order optical susceptibility", "method": {"name": "r²SCAN perturbation theory to third order, for the electrons at low frequency with the ions held", "program": "The DFT code, with our own scripts for the figures over directions", "known_error": "In our tests on 17 crystals with gaps over 1.5 eV in r²SCAN, a main entry was typically 15% from the one measured with infrared light and at worst 3 times it, in NaNO₂, and small entries were far rougher."}, "notes": ["The response has local fields but no excitons, and keeps r²SCAN's own gap, which is about 1.6 eV on its k-mesh, though a mesh can miss the band edges.", "d is half of χ⁽²⁾, in Voigt's notation with x, y and z along a, b and c. Symmetry, and Kleinman's at low frequency, gives the entries that aren't listed, and all change sign in the inverted crystal.", "A powder's d is Kurtz and Perry's root mean square over orientations, which ignores phase matching. The largest d is a size, without its sign.", "The remaining notes are on the crystal's structure and ground state.", "r²SCAN puts Cu's and Ag's filled d levels too high, so such a compound's gap is typically 0.6 to 1.1 eV too narrow, and can close."], "values": {"powder_d_pm_per_V": 35.8, "largest_d_with_pump_and_harmonic_polarised_alike_pm_per_V": 48.9, "light_polarised_for_that_d": "at θ = 55° from z and φ = 45° from x", "d_pm_per_V": {"d14": -42.4}, "refractive_indices_for_light_polarised": {"across c": 2.5, "along c": 2.615}, "miller_ratio_pm_per_V": 0.222}, "structure": {"cell": {"a": 6.052, "c": 10.598}, "sites": [["Ag", "4d", 0, 0.5, 0.25], ["Ca", "2a", 0, 0, 0], ["Ti", "2b", 0, 0, 0.5], ["S", "8i", 0.218, 0.218, 0.3775]], "relaxed_in": "r²SCAN", "starting_structure": "a calculated one from the Alexandria database"}, "ground_state": {"method": "r²SCAN", "program": "dft", "energy_above_hull_meV_per_atom": 69, "magnetic_order": "none"}, "notes_on_the_results": {"notes": ["Miller's ratio is the powder's d over the cube of the mean linear susceptibility. The run bounds its own numerical error at 0.01 pm/V in an entry of d."]}, "run_times": {"this_property": ["r²SCAN DFPT Raman tensors and χ⁽²⁾ with their ground state (8 atoms, 4×4×4 k-mesh, 5×5×5 k-mesh for the density and further k-points of its own for the field's response): 69 s on 16 vCPUs (Intel Xeon)."]}}